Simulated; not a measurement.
{"formula": "Ca6Ag5Ga", "space_group": "Cmmm", "property": "orbital make-up of the electronic states", "method": {"name": "r²SCAN, with Löwdin's projections of the states", "program": "our DFT code", "known_error": "In our tests on 61 crystals, our DFT code and VASP agreed within 0.05 eV on a centre and 1 point on a share nine times in ten, but another choice of orbitals often changes a share by 10 to 60% of itself, and typically moves a centre by 0.1 eV, or by 0.3 for an early metal's d and 0.7 for a metal's p."}, "notes": ["Our DFT code projects the states on free atoms' orbitals, made orthogonal by Löwdin's method, and our own script averages over energy, so counts and shares are approximate.", "A shell's centre is the mean energy of the middle 80% of its filled states, over all its element's atoms, and its marks are the means around their 10% and 90% points. Its count includes its share of the bonds, so a formally empty shell has one too.", "Energies are from the Fermi level, and states are counted down to −12 eV, or −17 for Ga 4s and Ga 4p. A shell may have gaps between its marks, so its centre is a mean and needn't be a level. Weight in a distant band can pull a mark far out, and the centre too.", "Densities of states are of both spins, and are converged to about 5%, except beside narrow peaks and in dips. Those at the Fermi level are averaged over about 0.1 eV, so beside a steep edge they take in its tail.", "The rest of the states lies in shells that aren't named, such as most elements' outer s, or in no orbital, as between the atoms. Most metals' empty p shells aren't projected on, so their neighbours' counts and shares take in part of that weight.", "The empty d shell of Ca is projected on for the shares, and not for the counts.", "The d shell of Ca is wide enough to take in part of the neighbours' states, so its weight at the Fermi level can be too high."], "values": {"filled_shells": {"Ag 4d": {"electrons_per_atom": 9.9, "centre_eV": -4.97, "lower_mark_eV": -5.2, "upper_mark_eV": -4.7}, "Ga 4s": {"electrons_per_atom": 1.7, "centre_eV": -5.78, "lower_mark_eV": -6.6, "upper_mark_eV": -2.9}, "Ga 4p": {"electrons_per_atom": 3.4, "centre_eV": -1.2, "lower_mark_eV": -3.5, "upper_mark_eV": -0.2}}, "states_at_the_fermi_level_per_eV_per_atom": 0.65, "mean_states_per_eV_per_atom_in_ranges_from_the_fermi_level": {"−1.5 to 0 eV": 0.42, "−0.3 to 0 eV": 0.63, "0 to 0.3 eV": 0.65, "0 to 1.5 eV": 0.54}, "shares_at_the_fermi_level_percent": {"Ca 3d": 46, "Ga 4p": 14, "Ag 4d": 2, "the rest": 38}, "states_at_the_fermi_level_per_eV_per_atom_of_its_element": {"Ca 3d": 0.6, "Ag 4d": 0.034, "Ga 4s": 0.022, "Ga 4p": 1.06}}, "structure": {"cell": {"a": 5.205, "b": 15.593, "c": 7.376}, "sites": [["Ca", "4k", 0, 0, 0.254], ["Ca", "8n", 0, 0.3348, 0.254], ["Ag", "2b", 0.5, 0, 0], ["Ag", "4i", 0, 0.1679, 0], ["Ag", "4j", 0, 0.1656, 0.5], ["Ga", "2c", 0.5, 0, 0.5]], "relaxed_in": "r²SCAN", "starting_structure": "a calculated one from the Alexandria database"}, "ground_state": {"method": "r²SCAN", "program": "our DFT code", "energy_above_hull_meV_per_atom": 33, "magnetic_order": "none"}, "notes_on_the_results": {"notes": ["Within 1.5 eV of the Fermi level the density of states, per eV and atom and averaged over about 0.1 eV, is highest (0.65) at the Fermi level. Within 1.5 eV of the Fermi level it is lowest (0.26) at the lower end of that range."]}, "run_times": {"this_property": ["Our DFT code, r²SCAN single point with density of states, 2 runs (12 atoms, 245 k-points, 1,521-point k-mesh for the density of states): 42 to 48 s each on 16 vCPUs (AMD EPYC).", "Of these, the runs added for the analysis of the shells (methods run: r²SCAN) used 11 vCPU-minutes.", "Of these, the runs added for the analysis of the Fermi level (methods run: r²SCAN) used 13 vCPU-minutes.", "A calculation may also rest on runs that weren't added for it."]}}